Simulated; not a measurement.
{"film": "amorphous In–Ga–Zn oxide (In:Ga:Zn = 4:2:3)", "atoms_in_a_cell": {"In": 32, "Ga": 16, "Zn": 24, "O": 96}, "method": "Plane-wave PAW calculations in our DFT code, on periodic amorphous cells of about 72 metal atoms, which a learned potential quenched and r²SCAN relaxed. The other methods are single points there, and the nuclei are at rest. DD-PBE0 has 1/ε∞ of exact exchange, and HISS is a double range-separated hybrid. DD-RSH-CAM has Thomas and Fermi's range here, counting the d shells, which isn't fitted to ε(q) as the published method's is. In the gaps that share is 0.267 and that range 1.28 Å⁻¹, while for ε∞ DD-PBE0's share is 1.11 over r²SCAN's ε∞ of the cell. The structures are from the one k-point (¼, ¼, ¼), and the levels and masses from a 2×2×2 mesh that includes Γ. Permittivities are by perturbation theory, with the field on a shifted 2×2×2 mesh. The middle of the smooth cutoff is at 540 eV, or 510 in the hybrids and 570 in TASK, and the ageing's trials were at 330.", "film's_making": "The film is modelled by 6 cubic, periodic and stoichiometric cells of 168 atoms, with no surface and no hydrogen of their own. A learned potential cooled each from a melt, at 10 K/ps from 1,900 to 700 K, at no pressure. 2 more of this film's cells were dropped for beginning to crystallise. r²SCAN relaxed the cells to zero pressure, though a cube keeps a shear stress of about 1 GPa, and aged them: it put a vacancy (neutral, and +2) or a proton at each O, or a hydride beside each metal atom, relaxed, undid that and relaxed again, and kept any form that was over 0.04 eV lower with no O–O or metal–metal bond. A wider search can still find lower ones. A sputtered or ALD film isn't made so, and its structure may differ.", "definitions": "The gap is from the highest filled level to the lowest empty one. The former is a localised tail state, so it isn't a Tauc gap. An edge's zero is the electrostatic potential within 0.5 Å of the O nuclei, less the free atom's, as a mean. It depends on the PAW datasets, so only changes between films in one method mean anything. Those aren't band offsets, since the zero moves with O's neighbours, as a core level does. The mass is the mean of three at the conduction band's minimum, with no carriers. The ions' part is harmonic and at fixed strain, and one soft mode can raise it greatly, so a film's is its cells' median. A metal atom is bonded to each O within 2.65 Å for In, 2.4 for Ga and 2.5 for Zn. The number of atoms that a state is spread over is the inverse of the sum of their shares' squares. Bragg strength is the mean of the three largest |⟨exp(ik·r)⟩|², and crystal-like atoms are counted by Steinhardt's q₆, each for the more ordered of the cations and the anions. A cell that passed 0.35 or 25% was dropped.", "known_errors": "In one cell of InGaZnO₄, Γ alone gave gaps within 0.05 eV (1.1%) of this mesh's in r²SCAN, TASK, HSE06, PBE0, DD-RSH-CAM and G₀W₀, and finer meshes raised r²SCAN's ε∞ by 0.4%. G₀W₀'s gap there, at Γ, was 21% wider from HSE06 than from r²SCAN. Before any ageing, eight cells of InGaZnO₄ that were three times as large had mean gaps at Γ 11 ± 4% narrower in r²SCAN and 7 ± 2% in HSE06 than eight of this size (with standard errors). So the gap isn't converged in size, probably since a larger cell holds a deeper tail state. In r²SCAN those cells were 1.3 ± 0.8% denser, and their mean bonds 0.1 to 0.2% longer. For ten cells drawn at random across the films, r²SCAN in VASP (at 600 eV, with its own PAW datasets) gave gaps at Γ 1.2 to 2.7% narrower than our DFT code's, and pressures of 0.8 to 1.1 GPa, which our DFT code's stiffnesses turn into 0.8 to 1.2% more volume. With harder datasets, at 750 eV and Γ alone, one of them had −0.6 GPa.", "lab_check": "Against measured films, r²SCAN's densities of InGaZnO₄, In₂O₃ and Ga₂O₃ were 2.3% off and the peaks of six bond lengths 0.9% (root mean squares), within our bars of 5 and 2%. Ten measured gaps, of eight compositions from In:Ga:Zn 1:0:1 to Ga₂O₃, were compared with the nearest of ours. On average HSE06's were 21% too narrow, which misses our bar of 15%, r²SCAN's 56%, TASK's 25% and those of G₀W₀ on r²SCAN 6%, while HISS's were 8% too wide, DD-PBE0's 9% and DD-RSH-CAM's 34%. A measured gap is an extrapolated onset, which leaves out the tail states that set these. HSE06's changes with composition were off by 18% of the measured changes (0.14 eV), within our bar of 50%. With no bar set, for InGaZnO₄ and Ga₂O₃ the root of DD-PBE0's ε∞ was 3 to 5% under the refractive index at 620 to 980 nm, and that ε∞ with the ions' part was 1 and 10% over the static permittivity. The masses and edges weren't checked.", "cell": 2, "structure_in_r²SCAN": {"cube's_side_Å": 12.9333, "positions_Å": ["In 10.852 3.024 10.700", "In 5.689 1.437 10.566", "In 3.660 9.735 10.676", "In 9.817 9.041 3.662", "In 1.435 4.135 10.318", "In 5.538 5.134 4.689", "In 9.915 1.866 4.523", "In 11.970 12.889 10.524", "In 5.332 5.400 10.877", "In 0.108 9.735 8.797", "In 11.482 3.053 7.518", "In 2.803 1.093 9.386", "In 1.926 6.342 4.934", "In 3.263 11.258 7.827", "In 9.175 11.853 5.937", "In 9.416 8.724 7.355", "In 12.010 11.765 4.231", "In 9.991 10.053 10.838", "In 8.887 5.793 12.116", "In 11.643 11.493 1.004", "In 2.106 12.393 11.819", "In 8.192 3.909 2.675", "In 3.474 10.251 1.409", "In 5.499 11.302 5.008", "In 7.408 7.809 9.983", "In 5.162 7.736 0.018", "In 1.910 10.189 5.005", "In 0.125 12.779 7.094", "In 0.513 2.136 12.512", "In 3.172 3.377 3.539", "In 2.865 0.427 5.239", "In 0.204 5.791 7.629", "Ga 11.550 3.143 2.232", "Ga 9.995 5.798 8.683", "Ga 6.451 10.709 11.380", "Ga 7.972 3.468 9.847", "Ga 8.426 12.301 2.950", "Ga 5.925 9.775 8.069", "Ga 6.914 1.521 0.809", "Ga 3.288 5.071 8.150", "Ga 10.334 5.995 2.401", "Ga 10.291 5.915 5.549", "Ga 11.349 8.216 0.490", "Ga 4.798 2.550 7.176", "Ga 12.163 8.458 5.887", "Ga 8.391 0.166 10.937", "Ga 6.606 9.518 2.769", "Ga 2.387 7.097 10.267", "Zn 9.545 0.902 8.326", "Zn 9.902 1.204 0.541", "Zn 5.258 12.844 2.285", "Zn 12.058 7.249 10.560", "Zn 1.823 7.570 1.402", "Zn 4.066 7.974 3.683", "Zn 3.572 1.944 0.161", "Zn 2.749 8.323 7.255", "Zn 7.519 6.858 2.256", "Zn 6.959 8.058 5.415", "Zn 2.894 4.773 0.256", "Zn 8.805 10.588 0.680", "Zn 0.186 9.110 2.843", "Zn 5.453 4.403 1.410", "Zn 0.569 5.375 2.529", "Zn 0.605 9.700 11.901", "Zn 6.272 1.629 4.415", "Zn 7.967 2.929 6.603", "Zn 6.515 5.546 7.683", "Zn 1.705 2.984 7.132", "Zn 0.475 2.716 4.698", "Zn 6.528 0.180 7.647", "Zn 1.070 0.893 2.249", "Zn 12.723 5.520 12.605", "O 7.209 0.663 2.461", "O 8.020 2.773 4.482", "O 0.135 1.979 6.524", "O 12.522 3.873 11.578", "O 3.103 11.652 9.956", "O 12.814 11.637 12.144", "O 0.994 0.952 10.695", "O 0.175 2.577 1.553", "O 4.689 5.571 12.911", "O 12.538 12.677 2.434", "O 11.198 1.491 9.158", "O 4.822 4.415 7.324", "O 5.120 3.224 4.143", "O 6.995 3.294 1.087", "O 9.622 5.230 3.921", "O 11.523 9.106 7.471", "O 7.424 11.989 4.686", "O 2.363 6.825 8.390", "O 11.653 2.766 4.024", "O 2.219 0.152 7.601", "O 2.007 0.736 0.542", "O 6.355 1.783 6.441", "O 10.879 7.551 4.902", "O 8.366 12.505 7.697", "O 6.231 3.468 10.657", "O 6.199 9.614 9.896", "O 6.641 12.456 10.758", "O 11.649 6.580 8.860", "O 2.250 3.322 12.065", "O 11.935 9.220 10.588", "O 1.951 1.669 3.773", "O 10.582 7.750 2.090", "O 3.847 7.723 11.259", "O 3.672 8.144 1.636", "O 6.540 5.309 2.831", "O 11.093 6.736 12.296", "O 9.923 12.146 10.624", "O 11.270 12.311 6.132", "O 9.001 9.059 9.352", "O 0.211 8.669 0.670", "O 9.852 12.790 4.032", "O 9.468 9.853 5.583", "O 0.548 7.259 6.242", "O 10.545 9.809 0.008", "O 3.310 2.262 6.120", "O 6.558 8.287 1.420", "O 8.968 6.364 10.099", "O 0.854 6.227 10.875", "O 3.711 3.460 1.527", "O 12.820 9.734 4.771", "O 5.577 11.434 7.280", "O 1.363 5.783 0.778", "O 2.042 4.921 6.686", "O 2.935 8.301 5.284", "O 8.848 5.655 1.289", "O 0.187 3.948 8.627", "O 11.725 4.965 1.802", "O 3.793 5.993 3.955", "O 8.146 1.579 9.701", "O 1.632 8.952 10.229", "O 11.343 1.415 12.111", "O 5.231 10.900 2.366", "O 4.794 0.276 4.152", "O 9.674 12.315 1.255", "O 12.660 11.780 8.896", "O 7.954 8.094 3.710", "O 5.072 9.991 12.357", "O 0.919 7.229 3.178", "O 1.957 10.170 2.861", "O 5.602 9.189 4.355", "O 7.198 8.817 7.192", "O 1.365 4.394 3.991", "O 3.783 1.071 11.250", "O 9.761 2.087 6.628", "O 2.716 3.112 8.812", "O 10.175 3.985 8.936", "O 8.196 1.072 12.515", "O 0.996 12.252 5.183", "O 6.934 6.811 11.856", "O 3.518 11.350 5.652", "O 8.111 10.238 11.919", "O 2.438 10.470 12.541", "O 9.363 6.565 7.087", "O 1.584 9.987 7.285", "O 4.109 9.358 8.322", "O 3.357 5.283 10.073", "O 11.558 4.861 6.363", "O 11.345 10.251 2.766", "O 8.211 10.474 2.501", "O 5.197 0.899 0.637", "O 7.636 4.034 8.123", "O 4.951 1.250 8.586", "O 9.028 3.831 11.385", "O 5.982 6.504 9.224", "O 9.820 2.551 2.008", "O 6.636 6.238 5.913"], "greatest_shear_stress_from_being_held_cubic_GPa": 1.8}, "network_in_r²SCAN": {"percent_of_atoms_by_their_number_of_bonds": {"In": {"4": 6, "5": 44, "6": 50}, "Ga": {"4": 75, "5": 25}, "Zn": {"4": 75, "5": 25}, "O": {"3": 42, "4": 58}}, "bonds'_quartiles_Å": {"In–O": [2.102, 2.153, 2.225], "Ga–O": [1.838, 1.863, 1.895], "Zn–O": [1.948, 1.997, 2.05]}, "percent_of_linked_polyhedra_that_share": {"a corner": 79, "an edge": 21, "a face": 0}, "radius_of_a_cell's_widest_void_to_the_nuclei_Å": 2.4, "Bragg_strength": 0.17, "percent_of_crystal-like_atoms": 0, "mean_Bader_charges_e": {"In": 1.93, "Ga": 1.94, "Zn": 1.31, "O": -1.29}}, "edge_states_in_HSE06": {"highest_filled": {"atoms_that_it_is_spread_over": 10, "percent_on": {"In": 2, "Ga": 1, "Zn": 9, "O": 88}}, "lowest_empty": {"atoms_that_it_is_spread_over": 149, "percent_on": {"In": 28, "Ga": 8, "Zn": 14, "O": 50}}}, "warnings_on_these_values": ["permittivities: soft_polar_mode"], "values": {"gap, in eV": {"r²SCAN": 1.25, "TASK": 2.23, "HSE06": 2.36, "HISS": 3.31, "DD-PBE0": 3.22, "DD-RSH-CAM": 4.06, "G₀W₀ on r²SCAN": 2.7}, "valence edge against a reference at the O atoms, in eV": {"r²SCAN": -10.26, "TASK": -10.8, "HSE06": -11.09, "HISS": -12.15, "DD-PBE0": -11.63, "DD-RSH-CAM": -12.5}, "conduction edge against a reference at the O atoms, in eV": {"r²SCAN": -9.0, "TASK": -8.57, "HSE06": -8.73, "HISS": -8.84, "DD-PBE0": -8.41, "DD-RSH-CAM": -8.43}, "electron's effective mass, in m₀": {"r²SCAN": 0.216, "TASK": 0.272, "HSE06": 0.244}, "optical permittivity ε∞": {"r²SCAN": 4.21, "DD-PBE0": 3.77}, "ions' part of the static permittivity": {"r²SCAN": 9.7}, "density, in g/cm³": {"r²SCAN": 6.06}, "mean In–O bond, in Å": {"r²SCAN": 2.179}, "mean Ga–O bond, in Å": {"r²SCAN": 1.884}, "mean Zn–O bond, in Å": {"r²SCAN": 2.011}, "mean number of bonds of In": {"r²SCAN": 5.44}, "mean number of bonds of Ga": {"r²SCAN": 4.25}, "mean number of bonds of Zn": {"r²SCAN": 4.25}, "mean number of bonds of O": {"r²SCAN": 3.58}}, "ageing_in_r²SCAN": {"trials": 360, "of_which_lowered_the_cell": 0, "lower_forms_taken": 0, "each_cell's_fall_in_energy_eV": [0.0], "like_trials_afterwards_at_random_sites": 24, "falls_of_over_0.04_eV_in_those": []}, "note_on_the_runs": "A run of the ageing, or of its test, holds dozens to hundreds of relaxations, of which only the longest gives the steps and atoms below. A figure in a warning there is one run's.", "run_times": ["anneals by molecular dynamics, and relaxations with a learned potential, and not DFT, 7 runs (168 atoms): 143 to 1,125 s each on one shared H100.", "r²SCAN relaxation of the atoms and the volume, in our DFT code (168 atoms): 13 s on one H200.", "r²SCAN relaxations that age the cell, in our DFT code, 2 runs (167 to 169 atoms): 62 to 1,222 s each on one H200.", "permittivities by perturbation theory, in r²SCAN and then DD-PBE0, in our DFT code (168 atoms): 165 s on one H200.", "single points in r²SCAN, TASK, HSE06, HISS, DD-PBE0, DD-RSH-CAM, with the search for lower states, in our DFT code (168 atoms): 205 s on one H200.", "G₀W₀ on r²SCAN, in our DFT code (168 atoms): 49 s on one H200.", "effective masses by perturbation theory, in r²SCAN, TASK and HSE06, in our DFT code (168 atoms): 26 s on one H200.", "r²SCAN relaxations that test the cell's ageing, in our DFT code (169 atoms): 86 s on one H200."]}